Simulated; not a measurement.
{"material": "amorphous SiO₂/largely crystalline HfO₂ with an oxide layer of 50% Po and 50% Ta", "family": "dipole layers between amorphous silica and largely crystalline hafnia", "design": {"dopant": "Po", "codopant": "Ta", "share": 50}, "added_cations_1e14_per_cm2": {"Po": 3.63, "Ta": 3.63}, "method": "Learned potentials made this structure. NEP89 quenched the two films, and PET-MAD relaxed them, and then, with every mass set to 25 u, melted the middle of the stack at 5000 K, held it at 3200 K for 4.5 ps, cooled it to 1400 K in 9 ps and then to 100 K, and relaxed it. r²SCAN at 500 eV (PAW, Γ point, dipole correction) then relaxed it for up to 12 steps, towards 0.12 eV/Å. Atoms tagged 0 stayed where the potentials put them, and those tagged 2 moved as one body. The undoped stacks' and crystalline oxides' values were calculated beforehand in the DFT code, with the same PAW files. A threshold shift is the vacuum step of a blank, which is the same stack with a layer of HfO₂, less this stack's.", "check_against_measurements": "This method missed its check: for six elements, differences between mean shifts were 0.32 V off, where 0.25 was allowed and predicting no change gives 0.44. That supports a large change's direction, and not its size. The other quantities are unchecked. No measured shift was compared for Po.", "limits": "There is no silicon channel, gate metal or fixed charge, and the layer was put at the interface by hand. The potentials have no explicit long-range electrostatics. PET-MAD's energies favour large dipoles more than r²SCAN's do, so it probably exaggerates differences between layers. The slab's free faces can set its gap. The melt's height is fixed by an assumed volume for each oxide, which the added thickness mostly repeats.", "note": "This is one small glass. Its step scatters from glass to glass by 0.6 to 1.2 V, depending on the layer, so only the mean of many is a prediction. A state's shares are as the DFT code divides it among the atoms, and another division would give other shares.", "zero_of_the_shifts": "The blank only adds HfO₂ to HfO₂, which should shift nothing, yet its vacuum step lies 0.26 ± 0.05 V from that of the stack with no layer, for an unknown cause. So the zero of these shifts is unsure by about that much, and those from the blank were mostly more negative than the measured ones.", "threshold_shift_of_all_cells_V": {"mean": -0.796, "standard_error": 0.076, "cells": 125, "mean_from_the_stack_with_no_layer": -0.512}, "r2SCAN": {"vacuum_step_hafnia_less_silica_eV": -2.022, "slab_gap_eV": 2.571, "highest_filled_state_shares": {"O": 0.96, "Si": 0.04, "Hf": 0.0, "Po": 0.0, "Ta": 0.0}, "lowest_empty_state_shares": {"O": 0.46, "Si": 0.03, "Hf": 0.01, "Po": 0.47, "Ta": 0.02}, "threshold_shift_V": 0.473, "largest_force_left_eV_per_angstrom": 0.088, "dopants": {"Po": {"effective_coordination_number": 3.81, "oxygen_bond_angstrom": 2.1, "share_of_its_oxygens_on_Si": 0.31, "share_of_its_oxygens_on_Hf": 0.56}, "Ta": {"effective_coordination_number": 5.1, "oxygen_bond_angstrom": 1.947, "share_of_its_oxygens_on_Si": 0.16, "share_of_its_oxygens_on_Hf": 0.63}}, "Si_O_Si_bridges": 40, "oxygens_on_one_Si": 17, "O_O_bonds": 0}, "structure_from_the_learned_potentials": {"cell_angstrom": [10.5, 10.5, 30.0], "elements": "O O Si O O O O O O O Si O O O Si Si O O Si Si O O Si Si O O Si O Si Si O Si Si Si Si Si O Si Si O Si O Si O O O O O Si O O O O O O Si O O O O O O O Si O O Si O O O O O Hf O O Hf O O O O O Hf Hf Hf O Hf O O O O Hf O O O Hf O O Hf Hf O O O O O O O Hf O O O Hf Hf Hf O O O O O O O O Hf O O O Hf Hf Hf O Hf O Hf O O Hf O O O O Hf Hf Hf O O O O Po Po Ta O O O Po O Ta Po O O O O Ta O O O O O Ta O O O", "tags": "01011101001011010000100101111100011100000000010100001111011111011111100021121221221111222221221111221121121221112112212122112112122221121122122111111111111111111111111111", "positions_angstrom": [[8.918, 8.432, 8.485], [1.62, 8.278, 12.058], [9.775, 1.052, 7.251], [8.11, 10.196, 10.147], [1.386, 10.278, 17.325], [6.089, 0.492, 11.354], [4.837, 8.443, 8.083], [10.091, 7.514, 14.976], [6.283, 1.078, 8.699], [0.777, 1.049, 6.664], [6.445, 6.417, 10.914], [5.702, 6.305, 5.654], [3.877, 1.057, 15.191], [5.04, 6.513, 10.082], [7.134, 6.383, 6.527], [1.685, 6.754, 18.88], [3.78, 4.45, 5.4], [2.109, 9.531, 5.539], [1.842, 8.138, 6.38], [5.511, 2.351, 8.053], [8.382, 3.539, 12.536], [2.535, 3.349, 7.353], [4.111, 5.93, 6.05], [8.404, 3.887, 10.683], [6.579, 3.515, 7.83], [2.79, 10.464, 12.553], [0.646, 1.186, 9.92], [2.014, 4.054, 10.025], [9.273, 6.121, 15.329], [8.508, 8.646, 10.034], [4.159, 5.885, 7.674], [8.142, 3.76, 7.552], [2.794, 3.078, 8.922], [6.772, 7.221, 13.817], [0.784, 3.819, 11.148], [0.815, 3.894, 14.222], [8.94, 2.442, 6.952], [2.239, 0.499, 6.237], [9.228, 8.556, 6.894], [8.087, 7.658, 6.125], [5.133, 6.892, 8.517], [8.111, 5.044, 6.527], [3.501, 2.99, 6.089], [4.367, 2.756, 9.122], [4.866, 2.257, 6.579], [0.922, 10.276, 10.658], [2.849, 6.98, 5.731], [7.124, 4.962, 10.844], [3.508, 9.333, 8.412], [3.264, 0.193, 7.518], [6.653, 6.576, 8.069], [2.259, 8.384, 7.949], [7.263, 7.7, 10.417], [1.268, 4.064, 12.672], [2.228, 4.314, 14.929], [2.268, 9.601, 11.282], [0.204, 7.961, 6.437], [0.305, 2.261, 11.052], [7.781, 2.336, 10.502], [3.78, 8.749, 15.815], [9.609, 8.237, 11.165], [8.651, 0.634, 13.334], [8.663, 4.085, 9.063], [7.064, 0.94, 10.158], [3.337, 9.47, 10.045], [9.9, 4.62, 10.986], [5.08, 7.846, 16.157], [2.011, 1.667, 9.22], [10.174, 4.927, 14.747], [9.102, 10.183, 6.642], [2.8, 1.732, 5.306], [9.939, 0.973, 8.871], [10.382, 8.122, 24.267], [8.714, 2.85, 20.835], [7.491, 2.984, 15.263], [6.882, 2.875, 24.269], [1.619, 5.191, 21.17], [1.635, 4.168, 24.641], [3.382, 1.399, 22.88], [2.113, 8.045, 19.817], [10.38, 9.374, 22.683], [3.382, 2.873, 24.267], [5.273, 6.497, 19.167], [1.47, 1.559, 18.655], [10.362, 0.393, 19.202], [8.59, 6.531, 18.847], [8.632, 1.729, 24.694], [3.382, 6.65, 22.882], [6.883, 6.649, 22.881], [8.63, 9.418, 24.641], [8.632, 5.537, 23.169], [7.354, 10.311, 18.921], [10.383, 6.652, 22.878], [1.631, 1.727, 24.692], [9.047, 1.494, 15.086], [4.028, 3.247, 18.773], [5.537, 7.032, 14.834], [10.444, 4.117, 20.484], [3.382, 8.123, 24.269], [5.132, 1.727, 24.693], [8.666, 0.02, 21.044], [3.313, 0.568, 19.214], [10.381, 1.401, 22.881], [6.948, 0.42, 15.364], [2.997, 5.731, 19.07], [5.133, 6.977, 24.693], [6.953, 3.944, 20.596], [6.881, 9.373, 22.685], [10.381, 4.124, 22.687], [9.431, 8.501, 17.764], [6.89, 9.107, 20.443], [6.718, 0.033, 13.161], [6.883, 8.122, 24.268], [1.624, 10.411, 21.121], [8.682, 5.314, 20.799], [5.128, 4.168, 24.642], [8.628, 4.169, 24.643], [5.381, 1.253, 17.493], [6.882, 1.4, 22.882], [5.229, 0.139, 20.855], [8.634, 6.977, 24.694], [5.132, 0.287, 23.168], [8.875, 6.009, 16.892], [2.051, 2.585, 17.081], [3.382, 4.123, 22.684], [3.3, 4.15, 20.565], [8.693, 1.554, 19.228], [1.631, 0.288, 23.166], [5.119, 5.353, 20.943], [5.132, 5.538, 23.169], [5.131, 9.417, 24.642], [8.63, 0.288, 23.168], [6.882, 4.122, 22.686], [6.89, 7.684, 18.912], [3.367, 9.483, 20.541], [1.63, 9.418, 24.64], [0.218, 6.011, 19.219], [8.578, 1.318, 17.188], [3.382, 9.372, 22.684], [10.382, 2.873, 24.269], [7.923, 9.794, 17.026], [1.631, 5.538, 23.169], [1.631, 6.977, 24.694], [4.94, 8.14, 20.353], [0.216, 2.442, 14.624], [1.451, 7.371, 17.377], [3.137, 4.241, 16.735], [6.748, 3.891, 13.547], [0.562, 8.91, 16.485], [6.113, 6.569, 12.489], [8.587, 7.942, 20.564], [5.012, 2.814, 20.955], [10.315, 9.249, 20.498], [6.801, 2.403, 19.255], [5.583, 1.784, 15.71], [10.318, 8.83, 13.022], [6.895, 5.204, 18.974], [7.525, 8.608, 13.506], [5.821, 1.967, 13.623], [4.995, 9.529, 13.624], [4.988, 1.674, 19.385], [1.788, 2.807, 20.288], [4.923, 3.588, 15.909], [9.576, 10.042, 15.704], [4.677, 6.761, 17.296], [7.909, 6.126, 14.365], [3.37, 9.968, 14.356], [6.372, 8.698, 16.582], [10.254, 2.916, 18.819], [1.477, 9.272, 14.725]]}, "structure_after_r2SCAN": {"cell_angstrom": [10.5, 10.5, 30.0], "elements": "O O Si O O O O O O O Si O O O Si Si O O Si Si O O Si Si O O Si O Si Si O Si Si Si Si Si O Si Si O Si O Si O O O O O Si O O O O O O Si O O O O O O O Si O O Si O O O O O Hf O O Hf O O O O O Hf Hf Hf O Hf O O O O Hf O O O Hf O O Hf Hf O O O O O O O Hf O O O Hf Hf Hf O O O O O O O O Hf O O O Hf Hf Hf O Hf O Hf O O Hf O O O O Hf Hf Hf O O O O Po Po Ta O O O Po O Ta Po O O O O Ta O O O O O Ta O O O", "tags": "01011101001011010000100101111100011100000000010100001111011111011111100021121221221111222221221111221121121221112112212122112112122221121122122111111111111111111111111111", "positions_angstrom": [[8.918, 8.432, 8.485], [1.696, 8.481, 12.128], [9.775, 1.052, 7.251], [8.126, 10.238, 10.171], [1.612, 10.723, 17.265], [6.093, 0.574, 11.325], [4.837, 8.443, 8.083], [10.267, 7.879, 14.75], [6.283, 1.078, 8.699], [0.777, 1.049, 6.664], [6.489, 6.472, 10.88], [5.702, 6.305, 5.654], [4.079, 1.387, 15.114], [5.066, 6.52, 10.088], [7.134, 6.383, 6.527], [1.949, 7.311, 18.74], [3.78, 4.45, 5.4], [2.109, 9.531, 5.539], [1.842, 8.138, 6.38], [5.511, 2.351, 8.053], [8.536, 3.633, 12.495], [2.535, 3.349, 7.353], [4.111, 5.93, 6.05], [8.483, 3.935, 10.684], [6.579, 3.515, 7.83], [2.993, 10.681, 12.447], [0.614, 1.285, 9.936], [2.044, 4.128, 9.954], [9.489, 6.485, 15.175], [8.546, 8.694, 10.026], [4.159, 5.885, 7.674], [8.142, 3.76, 7.552], [2.794, 3.078, 8.922], [6.967, 7.454, 13.695], [0.807, 3.992, 11.061], [1.012, 4.203, 14.128], [8.94, 2.442, 6.952], [2.239, 0.499, 6.237], [9.228, 8.556, 6.894], [8.087, 7.658, 6.125], [5.133, 6.892, 8.517], [8.111, 5.044, 6.527], [3.501, 2.99, 6.089], [4.367, 2.756, 9.122], [4.866, 2.257, 6.579], [0.918, 10.453, 10.818], [2.849, 6.98, 5.731], [7.155, 4.995, 10.905], [3.508, 9.333, 8.412], [3.264, 0.193, 7.518], [6.653, 6.576, 8.069], [2.259, 8.384, 7.949], [7.31, 7.728, 10.362], [1.36, 4.277, 12.549], [2.453, 4.623, 14.758], [2.332, 9.745, 11.298], [0.204, 7.961, 6.437], [0.243, 2.45, 10.972], [7.802, 2.38, 10.531], [3.92, 9.037, 15.701], [9.658, 8.322, 11.161], [8.866, 0.818, 13.216], [8.663, 4.085, 9.063], [7.085, 0.998, 10.137], [3.316, 9.528, 10.023], [9.94, 4.814, 10.892], [5.293, 8.237, 16.013], [2.006, 1.686, 9.25], [10.405, 5.261, 14.686], [9.102, 10.183, 6.642], [2.8, 1.732, 5.306], [9.939, 0.973, 8.871], [10.669, 8.776, 24.085], [8.99, 3.462, 20.649], [7.629, 3.332, 15.122], [7.169, 3.528, 24.088], [1.904, 5.813, 20.994], [1.922, 4.821, 24.459], [3.669, 2.053, 22.698], [2.344, 8.632, 19.658], [10.667, 10.028, 22.502], [3.669, 3.527, 24.085], [5.577, 7.093, 19.025], [1.73, 2.07, 18.58], [10.582, 0.95, 19.039], [8.876, 7.116, 18.691], [8.919, 2.382, 24.512], [3.669, 7.304, 22.7], [7.17, 7.303, 22.699], [8.917, 10.071, 24.46], [8.919, 6.191, 22.987], [7.586, 10.898, 18.793], [10.67, 7.305, 22.696], [1.918, 2.38, 24.51], [9.205, 1.848, 14.925], [4.317, 3.835, 18.603], [5.779, 7.342, 14.765], [10.726, 4.71, 20.315], [3.669, 8.777, 24.087], [5.418, 2.381, 24.511], [8.927, 0.634, 20.877], [3.615, 1.152, 19.037], [10.668, 2.054, 22.699], [7.167, 0.797, 15.248], [3.244, 6.29, 18.903], [5.42, 7.631, 24.512], [7.243, 4.546, 20.43], [7.168, 10.026, 22.503], [10.668, 4.778, 22.505], [9.659, 8.98, 17.719], [7.164, 9.706, 20.316], [6.894, 0.275, 13.083], [7.17, 8.776, 24.086], [1.906, 11.059, 20.907], [8.966, 5.93, 20.651], [5.415, 4.822, 24.46], [8.915, 4.823, 24.462], [5.669, 1.742, 17.372], [7.169, 2.054, 22.7], [5.493, 0.758, 20.713], [8.921, 7.63, 24.512], [5.419, 0.94, 22.987], [9.109, 6.496, 16.744], [2.326, 3.047, 16.985], [3.669, 4.777, 22.502], [3.574, 4.757, 20.394], [8.948, 2.146, 19.032], [1.918, 0.941, 22.984], [5.389, 5.972, 20.773], [5.419, 6.191, 22.987], [5.418, 10.071, 24.46], [8.917, 0.942, 22.986], [7.168, 4.776, 22.504], [7.178, 8.296, 18.752], [3.63, 10.085, 20.366], [1.917, 10.072, 24.458], [0.479, 6.577, 19.076], [8.822, 1.769, 17.012], [3.669, 10.026, 22.502], [10.669, 3.527, 24.088], [8.105, 10.223, 16.95], [1.918, 6.191, 22.987], [1.918, 7.631, 24.512], [5.212, 8.761, 20.176], [0.403, 2.762, 14.557], [1.692, 7.858, 17.219], [3.372, 4.679, 16.549], [6.884, 4.143, 13.387], [0.796, 9.399, 16.37], [6.221, 6.73, 12.454], [8.874, 8.556, 20.433], [5.307, 3.425, 20.806], [10.567, 9.832, 20.342], [7.071, 3.02, 19.071], [5.782, 2.164, 15.571], [10.34, 9.148, 12.905], [7.18, 5.805, 18.827], [7.708, 8.838, 13.341], [5.995, 2.258, 13.459], [5.208, 9.807, 13.623], [5.274, 2.276, 19.246], [2.064, 3.408, 20.144], [5.087, 3.966, 15.696], [9.736, 10.409, 15.61], [4.948, 7.16, 17.17], [8.125, 6.386, 14.214], [3.554, 10.306, 14.27], [6.536, 9.158, 16.423], [10.537, 3.474, 18.659], [1.643, 9.758, 14.65]]}, "run_times": ["melt and quench of 2 cells with the learned potential PET-MAD, 64 runs (170 atoms): 2,126 to 9,686 s each on 4 vCPUs (AMD EPYC, Intel Xeon).", "r²SCAN relaxation, 126 runs (170 atoms): 477 to 2,727 s each on 16 vCPUs (AMD EPYC, Intel Xeon).", "HSE06 single point, 4 runs (170 atoms): 732 to 1,342 s each on 16 vCPUs (AMD EPYC, Intel Xeon)."]}